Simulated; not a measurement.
{"formula": "AgFe3(SO4)2(OH)6", "space_group": "R-3m", "property": "relaxed structure and formation energy", "method": {"name": "r²SCAN+U (U = 2.5 eV on Fe)", "program": "dft", "known_error": "On oxides and halides with a U in our tests, it missed measured formation enthalpies by 0.03 eV per atom and volumes by 1% on average. Its competing phases and elements may have used one too. Put on one zero, their energies agreed within 0.13 meV per atom in nine of ten, but about one magnetic run in fifty ended in another state."}, "notes": ["The hull is built from a list of measured and predicted phases of these elements, in the same method. Most of those were relaxed by a learned potential and then loosely by DFT, which in a few left the potential's cell as it was.", "The energies of the metals with a U, and of O₂, F₂ and Cl₂, each have a shift that is fitted to measured formation enthalpies.", "The formation energy leaves out zero-point energy, which matters with so much hydrogen.", "A label such as O1 counts that element's sites, in the structure's order.", "Our list of phases has no other structure of this formula, so none was compared.", "Its gap is called direct or indirect in the zone of the magnetic cell, which is twice as large as the crystal's primitive cell and folds its bands.", "In our tests on oxides, the gap in r²SCAN with a U missed measured ones by 0.5 eV on average, and was about as often too wide as too narrow.", "r²SCAN+U can choose the wrong magnetic order, or give one to a crystal that really has none."], "caution": "Some of these results are doubtful; see the notes after them.", "values": {"formation_energy_eV_per_atom": -1.403, "energy_above_hull_meV_per_atom": 0, "band_gap_eV": 2.3, "gap_is_direct": false, "least_direct_gap_eV": 2.31, "density_g_per_cm3": 3.67, "volume_Å3_per_atom": 9.92, "magnetic_order": "antiferromagnetic", "kind_of_order_is_decided_in_this_method": true, "net_moment_μB_per_formula_unit": 0.0, "dimensions_of_bonding": 3, "is_polar": false, "nearest_neighbours_Å": {"H–O": 0.98, "S–O": 1.47, "Fe–O": 2.0, "Ag–O": 2.7}, "neighbours": {"Ag": "12 O (6 at 2.70 and 6 at 2.97 Å) [AgO₁₂ icosahedron]", "Fe": "6 O (4 at 2.00 and 2 at 2.05 Å) [FeO₆ octahedron]", "H": "1 O at 0.98 Å, facing 1 O at 1.88 Å (O–H···O 178°)", "S": "4 O (1 at 1.47 and 3 at 1.48 Å)", "O1": "1 S at 1.47 Å", "O2": "1 S at 1.48 Å, 1 Fe at 2.05 Å (S–O–Fe 130°) and 1 Ag at 2.97 Å", "O3": "1 H at 0.98 Å, 2 Fe at 2.00 Å (Fe–O–Fe 134°) and 1 Ag at 2.70 Å"}, "shortest_distances_of_other_pairs_Å": {"Ag–Fe": 3.47, "Fe–Fe": 3.69}, "lowest_mixture_of_other_formulas": [{"formula": "Fe2O(SO4)2·7H2O", "space_group": "P-1", "share_of_atoms": 0.327, "formation_energy_eV_per_atom": -1.312, "structure_is_from": "the Materials Project"}, {"formula": "Fe(SO4)(OH)", "space_group": "C2/c", "share_of_atoms": 0.308, "formation_energy_eV_per_atom": -1.539, "structure_is_from": "OQMD"}, {"formula": "FeO(OH)", "space_group": "Pnma", "share_of_atoms": 0.231, "formation_energy_eV_per_atom": -1.488, "structure_is_from": "the Materials Project"}, {"formula": "Ag2SO4", "space_group": "Fddd", "share_of_atoms": 0.135, "formation_energy_eV_per_atom": -1.071, "structure_is_from": "the Materials Project"}], "energy_above_that_mixture_meV_per_atom": -13}, "measured": ["Measured at 183 K: a = 7.330 Å and c = 16.497 Å (Bartlett and Nocera, Journal of the American Chemical Society, 2005; COD 4111757). The relaxed volume is 0.8% larger. In the measured cell, the relaxed fractional coordinates put every atom but H within 0.03 Å of its measured place, and every H within 0.15 Å. A measured place of H is often rough, above all where it was found with X-rays, which hardly see H and put it too near the atom that it is bonded to.", "Measured: density 3.66 g/cm³ (argentojarosite).", "Measured: density 3.65 g/cm³ (argentojarosite, specific gravity of mineral).", "Measured: density 3.66 g/cm³ (argentojarosite, X-ray density).", "Measured: volume 9.84 Å³/atom (183 K, diffraction)."], "structure": {"cell": {"a": 7.374, "c": 16.433}, "sites": [["Ag", "3a", 0, 0, 0], ["Fe", "9d", 0.5, 0, 0.5], ["H", "18h", 0.1377, 0.8623, 0.5571], ["S", "6c", 0, 0, 0.3132], ["O", "6c", 0, 0, 0.4025], ["O", "18h", 0.1097, 0.8903, 0.7166], ["O", "18h", 0.1252, 0.8748, 0.1325]], "relaxed_in": "r²SCAN+U (U = 2.5 eV on Fe)", "before_relaxation": {"source": "a measured one from the Crystallography Open Database", "space_group": "R-3m", "cell": {"a": 7.33, "c": 16.497}, "sites": [["Ag", "3a", 0, 0, 0], ["Fe", "9d", 0.5, 0, 0.5], ["H", "18h", 0.1338, 0.8662, 0.5487], ["S", "6c", 0, 0, 0.3123], ["O", "6c", 0, 0, 0.4009], ["O", "18h", 0.1097, 0.8903, 0.7177], ["O", "18h", 0.1256, 0.8744, 0.1331]]}}, "notes_on_the_results": {"notes": ["DFT reaches this structure both by itself and after a learned potential has taken the relaxation's first steps. No distortion of lower symmetry was looked for, except any that an order of spins or orbitals brings, so the crystal may be unstable against one.", "Through its 12 O, Ag shares faces with 6 Fe, and corners with 6 S. Through its 6 O, Fe shares faces with 2 Ag, and corners with 4 Fe (Fe–O–Fe 134°) and 2 S. Through its 4 O, S shares corners with 3 Ag and 3 Fe.", "The formation energy is relative to fcc Ag, Fe's fitted energy, H₂ molecules, orthorhombic S₈ and O₂'s fitted energy.", "The relaxed crystal is itself among the listed phases, and the Materials Project or the COD lists a sample in its space group.", "A non-collinear magnetic order, of which none was calculated, is likely to be lower.", "In its magnetic order, a distortion shifts atoms by up to 0.06 Å, which is averaged out in the structure that is given.", "Occupations of the d shells' natural orbitals, out of 1 for each spin, with U = 2.5 eV on Fe: Fe, majority 1.00 × 3, 0.99 × 2 and minority 0.27, 0.22, 0.10, 0.09, 0.04."]}, "run_times": {"relaxation_and_ground_state": ["r²SCAN+U single point, 6 runs (26 atoms): from 9 s (50 k-points, light settings) to 23 s (50 k-points, spin-polarised) on 4 vCPUs (AMD EPYC), summing to 94 s.", "r²SCAN+U single point, 6 runs (spin-polarised, light settings): from 6 s (26 atoms, 50 k-points) to 29 s (52 atoms, 32 k-points) on 16 vCPUs (AMD EPYC), summing to 1.8 min.", "r²SCAN+U relaxation, 8 runs (spin-polarised): from 13 s (26 atoms, 3×3×3 k-mesh, 7 steps) to 86 s (52 atoms, 24 k-points, 9 steps) on 16 vCPUs (AMD EPYC), summing to 4.7 min.", "r²SCAN+U search for the lowest filling of the orbitals (26 atoms, 16 k-points, spin-polarised, light settings): 28 s on 4 vCPUs (AMD EPYC).", "r²SCAN+U single point with band energies, 2 runs (52 atoms, 108 k-points, spin-polarised): 1.7 min (bands at 33 k-points) and 2.4 min (bands at 52 k-points) on 16 vCPUs (AMD EPYC).", "Together these used 2.9 vCPU-hours."]}}